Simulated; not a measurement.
{"formula": "BaFe(AsO4)2", "space_group": "C2/m", "property": "magnetic ground state among collinear orders", "method": {"name": "r²SCAN+U (U = 2.5 eV on Fe)", "program": "dft", "known_error": "On oxides and halides with a U in our tests, it told rightly whether a magnet has a net moment or is an antiferromagnet in 158 of 184, missed measured ordered moments by 0.3 μB on average, and gave an order to 10 of 11 that really have none. Its competing phases and elements may have used one too. Put on one zero, their energies agreed within 0.13 meV per atom in nine of ten, but about one magnetic run in fifty ended in another state."}, "notes": ["The moments are spins alone, and a site's is that within a sphere whose radius is about 0.4 of its atom's shortest bond.", "A label such as O3 counts that element's sites, in the structure's order.", "In our tests on oxides, the gap in r²SCAN with a U missed measured ones by 0.5 eV on average, and was about as often too wide as too narrow."], "caution": "Some of these results are doubtful; see the notes after them.", "values": {"magnetic_order": "antiferromagnetic", "kind_of_order_is_decided_in_this_method": true, "net_moment_μB_per_formula_unit": 0.0, "site_moments_μB": {"Fe": [3.39, -3.39], "O3": [0.05, -0.05]}, "list_of_orders": [{"order": "the ground state's order (spins opposed in half of the Fe–Fe pairs at 4.83 Å and none at 7.87 Å)", "energy_meV_per_magnetic_atom": -10.6}, {"order": "spins opposed in half of the Fe–Fe pairs at 4.83 Å and all at 7.87 Å", "energy_meV_per_magnetic_atom": -10.6}, {"order": "spins opposed in all of the Fe–Fe pairs at 4.83 Å and all at 7.87 Å", "energy_meV_per_magnetic_atom": -3.1}, {"order": "spins opposed in all of the Fe–Fe pairs at 4.83 Å and none at 7.87 Å", "energy_meV_per_magnetic_atom": -3.0}, {"order": "parallel spins", "energy_meV_per_magnetic_atom": 0}]}, "structure": {"cell": {"a": 7.966, "b": 5.458, "c": 7.868, "beta": 96.43}, "sites": [["Ba", "2a", 0, 0, 0], ["Fe", "2c", 0, 0, 0.5], ["As", "4i", 0.3781, 0, 0.7026], ["O", "4i", 0.2302, 0, 0.5268], ["O", "4i", 0.3148, 0, 0.8967], ["O", "8j", 0.0009, 0.247, 0.3134]], "relaxed_in": "r²SCAN+U (U = 2.5 eV on Fe)", "starting_structure": "a calculated one, made by putting other elements into a structure from the Materials Project or the Crystallography Open Database and relaxing it with the learned potential PET-OMat"}, "ground_state": {"method": "r²SCAN+U", "program": "dft", "energy_above_hull_meV_per_atom": 65}, "notes_on_the_results": {"notes": ["By their coarse meshes of k-points, the list's energies can be several meV off.", "Spins are opposed in half of the Fe–Fe pairs at 4.83 Å and in all at 5.46 Å. The spins form alternating (110) layers, 4.5 Å apart.", "This is the lowest state found from seven collinear starts. The list's distances and energies, per Fe, are from rougher runs with fewer k-points, on the structure relaxed from parallel spins. With the full k-points, and relaxed only where that promised a gain, this state lies 10.6 meV per Fe below parallel spins. Relaxing this order promised next to no gain, so its structure is the one to which the parallel start relaxed. The list leaves out further states, from +0.1 up.", "The electrons with a U may settle in several states, and this is the lowest that a search found in this cell."]}}